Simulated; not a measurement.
{"formula": "YMgIn", "space_group": "P6_3/mmc", "property": "Bader charges", "method": {"name": "r²SCAN, with Bader's analysis of the density", "program": "our DFT code", "known_error": "In our tests on over 100 crystals, our DFT code's and VASP's mean charges of an element differed by 0.01 e in the median, and by about 0.3 e at most, in perchlorates, where our DFT code's match a calculation with all the electrons."}, "notes": ["A Bader charge is not an oxidation state: in a salt it's usually smaller, and in an alloy it also counts how the atoms share the space.", "Our own script averages the atoms' charges, and gives any maximum of the density on a bond between two like atoms of a non-metal or metalloid to those atoms.", "Electrons between the atoms, as in an electride, count as an atom's unless the density has a maximum there."], "values": {"mean_charges_e": {"Y": 1.39, "Mg": 1.21, "In": -2.6}, "mean_basin_volumes_Å3": {"Y": 18.5, "Mg": 10.5, "In": 45.9}}, "structure": {"cell": {"a": 5.214, "c": 6.365}, "sites": [["Y", "2c", "1/3", "2/3", 0.25], ["Mg", "2a", 0, 0, 0], ["In", "2d", "1/3", "2/3", 0.75]], "relaxed_in": "r²SCAN", "starting_structure": "a calculated one from the Open Quantum Materials Database"}, "ground_state": {"method": "r²SCAN", "program": "our DFT code", "energy_above_hull_meV_per_atom": 63, "magnetic_order": "none"}, "notes_on_the_results": {"notes": ["The remaining notes are on the crystal's structure and ground state.", "The crystal's relaxation began in space group Pnma with 12 atoms in the primitive cell, and ended within 0.03 Å of the higher symmetry of space group P6_3/mmc.", "The crystal lies 63 meV per atom above another structure of this formula, one from the Materials Project in space group P-62m."]}, "run_times": {"this_property": ["Our DFT code, r²SCAN single point with Bader charges (6 atoms, 800 k-points): 9 s on 4 vCPUs (AMD EPYC)."]}}